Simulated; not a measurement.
{"material": "amorphous Ge₆Te₅₉Se₃₅", "nominal_atomic_percent": {"Ge": 6.0, "Se": 35.0, "Te": 59.0}, "how_its_cells_were_made": "A learned potential (a NEP) cooled 6 melts of about 100 atoms (starting temperature 1200 K) at 0.7 K/ps, under 0.3 GPa, and another, PET-MAD, annealed them. VASP, in r²SCAN+rVV10 without spin, then relaxed each glass's atoms and volume at 0 K. The melts were cooled under a load, which was chosen to bring six trial glasses near their measured densities. So fast a quench leaves more disorder than a real glass has, and the composition may really crystallise or unmix.", "cell": "Number 3 of 6. One cell's values scatter about the glass's.", "atoms_in_the_cell": {"Ge": 6, "Se": 35, "Te": 59}, "structure": {"method": "A learned potential's quench, last relaxed in r²SCAN+rVV10 by our DFT code.", "cubic_cell_side_angstrom": 14.992, "positions_angstrom": {"Ge": [[11.43, 6.18, 14.12], [12.94, 6.59, 11.42], [9.77, 0.8, 11.73], [9.29, 2.11, 8.53], [9.38, 9.43, 10.18], [11.46, 2.82, 6.01]], "Se": [[13.05, 8.46, 9.94], [6.26, 11.68, 1.69], [10.3, 11.45, 2.22], [9.52, 3.88, 6.96], [13.18, 8.75, 1.55], [6.24, 11.5, 9.03], [13.23, 3.3, 7.54], [3.56, 0.89, 2.43], [12.08, 4.28, 0.37], [13.82, 1.25, 13.07], [3.57, 2.64, 14.09], [11.05, 13.81, 12.07], [3.45, 0.03, 10.09], [9.63, 7.87, 8.42], [7.61, 0.27, 10.79], [2.94, 12.41, 0.74], [11.04, 2.08, 10.16], [0.53, 1.13, 5.14], [5.91, 14.54, 6.77], [11.15, 14.54, 1.02], [9.77, 7.51, 0.18], [11.93, 12.24, 8.09], [4.05, 8.08, 8.78], [7.26, 2.38, 9.77], [5.3, 1.55, 12.81], [9.2, 0.08, 7.35], [9.54, 2.58, 13.32], [11.92, 3.65, 3.85], [5.73, 1.52, 3.02], [13.34, 7.49, 13.6], [10.85, 5.58, 11.87], [14.43, 4.8, 11.01], [13.12, 12.22, 14.64], [1.93, 11.65, 12.87], [11.24, 0.45, 5.89]], "Te": [[6.46, 13.05, 4.7], [0.09, 10.05, 0.46], [5.4, 2.85, 5.24], [14.89, 12.57, 5.59], [7.34, 10.06, 14.98], [2.06, 13.74, 8.36], [13.08, 9.35, 4.11], [9.17, 12.74, 4.89], [8.91, 8.74, 4.15], [13.5, 0.42, 3.87], [1.57, 10.31, 4.4], [11.58, 10.02, 11.41], [4.5, 4.99, 14.39], [6.93, 7.2, 5.46], [12.55, 5.76, 7.66], [4.61, 14.28, 13.98], [12.57, 12.17, 3.55], [0.73, 14.53, 12.9], [6.91, 13.97, 0.7], [3.93, 10.45, 11.93], [14.58, 5.2, 0.49], [3.88, 10.84, 5.83], [7.51, 5.82, 11.52], [1.98, 2.12, 10.47], [3.09, 10.52, 8.46], [7.42, 8.6, 11.76], [0.0, 12.73, 10.71], [8.23, 5.5, 0.26], [4.81, 5.46, 11.66], [1.33, 8.33, 12.24], [3.03, 13.45, 3.19], [13.3, 0.97, 0.69], [6.89, 8.08, 8.16], [13.71, 10.6, 7.12], [0.9, 3.2, 1.77], [13.27, 14.16, 9.02], [9.6, 1.26, 2.14], [4.6, 4.6, 8.07], [1.5, 6.24, 10.45], [2.69, 7.78, 3.24], [3.69, 6.65, 6.39], [14.64, 6.55, 4.16], [9.31, 10.39, 6.37], [5.63, 12.61, 11.39], [3.44, 14.91, 6.14], [2.06, 3.4, 8.09], [4.83, 8.72, 14.73], [11.2, 10.7, 14.91], [8.21, 4.93, 3.04], [7.82, 1.94, 0.08], [8.75, 11.84, 9.29], [0.81, 14.02, 0.89], [14.96, 6.82, 6.89], [10.6, 5.89, 3.97], [5.36, 8.14, 2.49], [1.03, 3.87, 4.53], [3.94, 4.86, 4.0], [9.37, 12.09, 12.99], [1.86, 7.74, 0.05]]}}, "density": {"method": "The volume that VASP's r²SCAN+rVV10 gave after the learned potential's quench.", "known_error": "It was about 4% under the measured density in 32 chalcogenide glasses and films.", "g_per_cm3": 5.29}, "thermal_conductivity": {"method": "Calculated by the harmonic theory of Allen and Feldman, in r²SCAN+rVV10 without spin, by our plane-wave PAW DFT code. That relaxed the cell's atoms again at its volume, to 0.003 eV/Å, and found its force constants by perturbation theory, at 300 eV and Γ. They were interpolated to 4×4×4 wavevectors. The long-ranged forces of the Born charges are left out in this cell, where the filled and empty levels at that k-point, which may be a defect's, lie within 0.5 eV, and the levels there are smeared by 0.05 eV. A mode's diffusivity sums its couplings to the others by the heat flux, and we gave that sum's delta function a Gaussian's standard deviation of 0.28 meV, which is four spacings of the lower half of the modes. The modes have Bose–Einstein statistics, and the structure is frozen at every temperature. Anharmonicity, the long free paths of sound waves, any electrons' heat and a film's interfaces are left out.", "known_error": "It usually reads low, and it failed its check on changes. For about 35 chalcogenide glasses and films at room temperature, it gave a median of about 0.75 of the measured value, and 0.6 to 1.15 for eight in ten. Most bulk selenides read about 0.7, as did Ge₂Sb₂Te₅, the best-measured film, while one laboratory's films and two Te-rich glasses mostly read high. It followed the changes among bulk Ge–Ga–Se glasses, but among like tellurides it did worse than assuming none. Other temperatures are unchecked, and many such glasses soften or crystallise below 600 K.", "cautions": ["Some of these results are doubtful; see the notes after them."], "at_300_k_w_per_m_k": 0.141, "along_x_y_and_z_at_300_k_w_per_m_k": [0.132, 0.137, 0.153], "by_temperature_w_per_m_k": {"100 K": 0.134, "150 K": 0.138, "200 K": 0.14, "250 K": 0.14, "300 K": 0.141, "400 K": 0.141, "500 K": 0.141, "600 K": 0.142}, "notes_on_the_results": {"cautions": ["In this cell, some interpolated modes away from Γ are imaginary, and are left out."]}}, "run_times": ["r²SCAN+rVV10 relaxation, perturbation theory and Allen–Feldman sums in our DFT code (100 atoms): 3,239 s on 16 vCPUs (AMD EPYC)."]}